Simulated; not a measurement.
{"material": "YInO₃/Ba₀.₅Sr₀.₅Sn₀.₇₅Ge₀.₂₅O₃ on Ba₀.₅Sr₀.₅Sn₀.₇₅Ge₀.₂₅O₃(001)", "family": "junctions of perovskite oxides", "design": {"substrate": "Ba0.5Sr0.5Sn0.75Ge0.25O3", "face": "001", "first": "YInO3", "second": "Ba0.5Sr0.5Sn0.75Ge0.25O3"}, "junction": "YInO₃/Ba₀.₅Sr₀.₅Sn₀.₇₅Ge₀.₂₅O₃ on Ba₀.₅Sr₀.₅Sn₀.₇₅Ge₀.₂₅O₃(001)", "structure": "perovskite", "substrate": "Ba₀.₅Sr₀.₅Sn₀.₇₅Ge₀.₂₅O₃", "face": "(001)", "method": {"program": "dft", "version": "0.2.0 for most permittivities and relaxations of superlattices", "settings": "PAW at 520 eV. Each layer is relaxed in r²SCAN as a strained bulk crystal. Its band edges are those of a dielectric-dependent hybrid, which is PBE0 with its share of exact exchange set once to the inverse of the layer's electronic permittivity in r²SCAN. r²SCAN adds the shifts from a finer k-mesh and from spin–orbit coupling. The potentials at the atoms of an r²SCAN superlattice line up the two layers, whose middles are held while the interfaces relax, and the barriers are the mean of its two interfaces'."}, "check_against_measurements": {"summary": "The barrier for holes was compared with five measured junctions (Schafranek et al., 2011; Treske et al., 2015; Baniecki et al., 2017; Kim et al., 2019; Hoffmann et al., 2026), which are too few for a verdict. Two of the five are photoemission values that their authors think 0.3 and 0.4 eV too small, and two more junctions were left out since laboratories disagree. Its mean error was 0.58 eV in a value, more than the measured values' mean size of 0.34 eV, and 0.43 eV in a change between two junctions, which beats predicting no change (0.73 eV) only through one of the five. Two barriers calculated as 1.1 eV were measured as 0.16 and 0.30 eV, and one calculated as −0.54 eV as 0.15 eV. HSE06, which hadn't been chosen beforehand, did better on the same five, with 0.37 eV in a value and 0.16 eV in a change. The barrier for electrons did worse than predicting no change, with a mean error of 1.2 eV on six junctions, whose values were derived from valence offsets and gaps, or from tunnelling fits that their authors call underestimates (Kim et al., 2017 and 2019; Cho et al., 2021). Alloys and the gaps are unchecked.", "properties": {"barrier for holes": {"bar": "missed, with too few cases, an error in a change of 0.43 eV, against a bar of 0.35 and 0.73 for predicting no change, and an error in a value of 0.58 eV, against a bar of 0.17", "least_change_taken_as_resolved": "0.75 eV"}}, "failed": {"barrier for electrons": "an error in a change of 0.83 eV, against a bar of 0.13 and 0.27 for predicting no change"}}, "warnings": "An alloy is one small ordered cell, the interfaces are undoped, and the atoms don't vibrate. Whether a layer could be grown, or would relax its strain, separate or take another structure, is untested. Each bulk layer keeps a centre of inversion, so a ferroelectric is calculated unpolarised. The superlattice's free planes can polarise. In five junctions with a titanate, barring their moves in the plane changed the r²SCAN line-up by up to 0.05 eV. Relaxed in the DFT code's r²SCAN, eleven alloys' lattice constants lay from 0.1% below to 0.8% above the interpolated ones, so an alloy's strains can be out by that much. Two B cations in equal amounts are in rock-salt order, whose gap may be far from a random alloy's. The layers share an AO plane at one interface and a BO₂ plane at the other, and the barriers are the mean of the two. Those planes leave no charge even where the cations' valences differ, so any electron gas is left out.", "definitions": "The barrier for electrons is the second layer's conduction edge less the first's, and that for holes is the first's valence edge less the second's. Of the four methods, the last is the result, and the only one that the check against measurements speaks of. The substrate only sets the lattice in the plane. Strain is positive under tension, against a lattice that in an alloy is interpolated linearly between calculated ones.", "barriers_from_the_first_layer_into_the_second_eV": {"r²SCAN": {"electrons": -2.063, "holes": 0.418}, "HSE06": {"electrons": -2.122, "holes": 0.571}, "dielectric-dependent hybrid": {"electrons": -2.138, "holes": 0.552}, "that hybrid with spin–orbit coupling": {"electrons": -2.135, "holes": 0.553}}, "calculated_alignment": "staggered (type II)", "layers": [{"material": "YInO₃", "is_an_ordered_model_of_an_alloy": false, "strains_along_the_cell_vectors_in_the_plane_percent": [0.46, 0.46], "principal_strains_in_the_plane_percent": [0.46, 0.46], "strain_along_the_growth_percent": 0.01, "mean_bonds_A": {"In–O": 2.169}, "mean_B_O_B_angles_degrees": {"in the plane": 138.8, "across the plane": 131.7}, "electronic_permittivity_r2scan": 4.24, "share_of_exact_exchange": 0.236, "orbitals_of_the_edges_r2scan": {"valence": {"O 2p": 0.945, "In 4d": 0.052}, "conduction": {"O 2s": 0.265, "O 2p": 0.136, "In 5s": 0.339, "Y 4s": 0.01, "Y 5s": 0.247}}, "gap_eV": {"r²SCAN": 3.34, "HSE06": 4.181, "dielectric-dependent hybrid": 4.775, "that hybrid with spin–orbit coupling": 4.775}, "structure_before_relaxing_A": {"symbols": ["O", "O", "O", "O", "O", "O", "O", "O", "O", "O", "O", "O", "In", "In", "In", "In", "Y", "Y", "Y", "Y"], "cell": [[5.702, 0.0, 0.0], [0.0, 5.702, 0.0], [0.0, 0.0, 8.005019]], "positions": [[1.28295, 1.56805, -0.200127], [4.13395, 1.28295, 0.200127], [1.56805, 4.41905, -0.200127], [4.41905, 4.13395, 0.200127], [0.285097, 0.0, 2.001255], [2.565903, 2.851, 2.001255], [1.28295, 1.56805, 4.202637], [4.13395, 1.28295, 3.802382], [1.56805, 4.41905, 4.202637], [4.41905, 4.13395, 3.802382], [-0.285097, 0.0, 6.003764], [3.136097, 2.851, 6.003764], [0.0, 0.0, 0.0], [2.851, 2.851, 0.0], [0.0, 0.0, 4.00251], [2.851, 2.851, 4.00251], [2.851, 0.0, 2.001255], [0.0, 2.851, 2.001255], [2.851, 0.0, 6.003764], [0.0, 2.851, 6.003764]]}, "structure_after_relaxing_A": {"symbols": ["O", "O", "O", "O", "O", "O", "O", "O", "O", "O", "O", "O", "In", "In", "In", "In", "Y", "Y", "Y", "Y"], "cell": [[5.702, 0.0, 0.0], [0.0, 5.702, 0.0], [0.0, 0.0, 8.027808]], "positions": [[1.076488, 1.773486, 7.450929], [3.927488, 1.077514, 0.576879], [1.774512, 4.624486, 7.450929], [4.625512, 3.928514, 0.576879], [0.807363, 0.396793, 2.006952], [2.043637, 3.247793, 2.006952], [1.076488, 1.773486, 4.590783], [3.927488, 1.077514, 3.437025], [1.774512, 4.624486, 4.590783], [4.625512, 3.928514, 3.437025], [4.894637, -0.396793, 6.020856], [3.658363, 2.454207, 6.020856], [0.0, 0.0, 0.0], [2.851, 2.851, 0.0], [0.0, 0.0, 4.013904], [2.851, 2.851, 4.013904], [2.942442, -0.329201, 2.006952], [-0.091442, 2.521799, 2.006952], [2.759558, 0.329201, 6.020856], [0.091442, 3.180201, 6.020856]]}}, {"material": "Ba₀.₅Sr₀.₅Sn₀.₇₅Ge₀.₂₅O₃", "is_an_ordered_model_of_an_alloy": true, "strains_along_the_cell_vectors_in_the_plane_percent": [0.0, 0.0], "principal_strains_in_the_plane_percent": [0.0, 0.0], "strain_along_the_growth_percent": 0.36, "mean_bonds_A": {"Sn–O": 2.056, "Ge–O": 1.936}, "mean_B_O_B_angles_degrees": {"in the plane": 169.7, "across the plane": 174.3}, "electronic_permittivity_r2scan": 4.27, "share_of_exact_exchange": 0.234, "orbitals_of_the_edges_r2scan": {"valence": {"O 2p": 0.999}, "conduction": {"O 2s": 0.233, "O 2p": 0.134, "Sn 5s": 0.456, "Ge 4s": 0.133, "Ba 6s": 0.021, "Sr 5s": 0.016}}, "gap_eV": {"r²SCAN": 1.695, "HSE06": 2.631, "dielectric-dependent hybrid": 3.189, "that hybrid with spin–orbit coupling": 3.193}, "structure_before_relaxing_A": {"symbols": ["O", "O", "O", "O", "O", "O", "O", "O", "O", "O", "O", "O", "Sn", "Sn", "Sn", "Ge", "Ba", "Sr", "Ba", "Sr"], "cell": [[5.702, 0.0, 0.0], [0.0, 5.702, 0.0], [0.0, 0.0, 8.064]], "positions": [[1.28295, 1.56805, -0.201596], [4.13395, 1.28295, 0.201596], [1.56805, 4.41905, -0.201596], [4.41905, 4.13395, 0.201596], [0.285105, 0.0, 2.016], [2.565895, 2.851, 2.016], [1.28295, 1.56805, 4.233596], [4.13395, 1.28295, 3.830404], [1.56805, 4.41905, 4.233596], [4.41905, 4.13395, 3.830404], [-0.285105, 0.0, 6.048], [3.136105, 2.851, 6.048], [0.0, 0.0, 0.0], [2.851, 2.851, 0.0], [0.0, 0.0, 4.032], [2.851, 2.851, 4.032], [2.851, 0.0, 2.016], [0.0, 2.851, 2.016], [2.851, 0.0, 6.048], [0.0, 2.851, 6.048]]}, "structure_after_relaxing_A": {"symbols": ["O", "O", "O", "O", "O", "O", "O", "O", "O", "O", "O", "O", "Sn", "Sn", "Sn", "Ge", "Ba", "Sr", "Ba", "Sr"], "cell": [[5.702, 0.0, 0.0], [0.0, 5.702, 0.0], [0.007068, -0.005854, 8.093267]], "positions": [[1.222358, 1.636521, 7.997601], [4.10551, 1.261622, -0.020055], [1.603558, 4.434524, 8.113322], [4.48671, 4.059625, 0.095666], [0.043337, 0.103929, 2.040089], [2.787624, 2.788798, 2.128999], [1.480589, 1.47546, 4.131147], [4.291599, 1.537404, 4.061423], [1.41747, 4.158742, 4.031844], [4.228479, 4.220686, 3.96212], [5.665731, -0.109783, 6.053178], [2.921444, 2.907348, 5.964268], [0.0, 0.0, 0.0], [2.851, 2.851, 0.0], [0.003534, -0.002927, 4.046633], [2.854534, 2.848073, 4.046633], [2.861796, -0.007226, 2.085538], [0.01886, 2.833509, 2.108455], [2.847272, 0.001372, 6.007729], [-0.011792, 2.862637, 5.984812]]}}], "superlattice": {"thicknesses_A": {"Ba₀.₅Sr₀.₅Sn₀.₇₅Ge₀.₂₅O₃": 22.3, "YInO₃": 26.1}, "atoms_held": [1, 3, 6, 8, 11, 14, 17, 20, 23, 26, 29, 31, 34, 36, 39, 42, 45, 48, 51, 53, 56, 59, 63, 66, 70, 73, 76, 79, 82, 85, 89, 92, 95, 98, 102, 105, 108, 111, 115, 118], "structure_before_relaxing_A": {"symbols": ["O", "O", "O", "O", "O", "O", "O", "O", "O", "O", "O", "O", "O", "O", "O", "O", "O", "O", "O", "O", "O", "O", "O", "O", "O", "O", "O", "O", "O", "O", "O", "O", "O", "Sn", "Sn", "Sn", "Sn", "Sn", "Sn", "Sn", "Sn", "Ge", "Ge", "Ge", "Ba", "Ba", "Ba", "Sr", "Sr", "Sr", "Ba", "Ba", "Sr", "Sr", "Sr", "O", "O", "O", "O", "O", "O", "O", "O", "O", "O", "O", "O", "O", "O", "O", "O", "O", "O", "O", "O", "O", "O", "O", "O", "O", "O", "O", "O", "O", "O", "O", "O", "O", "O", "O", "O", "O", "O", "O", "In", "In", "In", "In", "In", "In", "In", "In", "In", "In", "In", "In", "In", "Y", "Y", "Y", "Y", "Y", "Y", "Y", "Y", "Y", "Y", "Y", "Y", "Y"], "cell": [[5.702, 0.0, 0.0], [0.0, 5.702, 0.0], [0.019437, -0.016098, 48.34686]], "positions": [[1.234727, 1.626277, 48.251194], [1.222358, 1.636521, 7.997601], [1.229426, 1.630667, 16.090868], [4.112578, 1.255768, 8.073212], [4.119646, 1.249914, 16.166479], [1.59649, 4.440378, 0.020055], [1.603558, 4.434524, 8.113322], [1.610626, 4.42867, 16.206589], [4.493778, 4.053771, 8.188933], [4.500846, 4.047917, 16.2822], [0.043337, 0.103929, 2.040089], [0.050405, 0.098075, 10.133356], [0.057473, 0.092221, 18.226623], [2.787624, 2.788798, 2.128999], [2.794692, 2.782944, 10.222266], [2.80176, 2.77709, 18.315533], [1.480589, 1.47546, 4.131147], [1.487657, 1.469606, 12.224414], [1.494725, 1.463752, 20.317681], [4.291599, 1.537404, 4.061423], [4.298667, 1.53155, 12.15469], [4.305735, 1.525696, 20.247957], [1.41747, 4.158742, 4.031844], [1.424538, 4.152888, 12.125111], [1.431606, 4.147034, 20.218378], [4.228479, 4.220686, 3.96212], [4.235547, 4.214832, 12.055387], [4.242615, 4.208978, 20.148654], [5.665731, 5.592217, 6.053178], [5.672799, 5.586363, 14.146445], [2.921444, 2.907348, 5.964268], [2.928512, 2.901494, 14.057535], [2.93558, 2.89564, 22.150802], [-0.0, 0.0, 0.0], [0.007068, 5.696146, 8.093267], [0.014136, 5.690292, 16.186534], [2.858068, 2.845146, 8.093267], [2.865136, 2.839292, 16.186534], [0.003534, 5.699073, 4.046633], [0.010602, 5.693219, 12.1399], [0.01767, 5.687365, 20.233167], [2.854534, 2.848073, 4.046633], [2.861602, 2.842219, 12.1399], [2.86867, 2.836365, 20.233167], [2.861796, 5.694774, 2.085538], [2.868864, 5.68892, 10.178805], [2.875932, 5.683066, 18.272072], [0.01886, 2.833509, 2.108455], [0.025928, 2.827655, 10.201722], [0.032996, 2.821801, 18.294989], [2.847272, 0.001372, 6.007729], [2.85434, -0.004482, 14.100996], [5.690208, 2.862637, 5.984812], [5.697276, 2.856783, 14.078079], [5.704344, 2.850929, 22.171346], [1.095925, 1.757387, 23.686557], [1.095925, 1.757387, 31.714365], [1.095925, 1.757387, 39.742173], [3.946925, 1.061416, 24.840315], [3.946925, 1.061416, 32.868123], [3.946925, 1.061416, 40.895931], [3.927488, 1.077514, 0.576879], [1.793949, 4.608388, 23.686557], [1.793949, 4.608388, 31.714365], [1.793949, 4.608388, 39.742173], [4.644949, 3.912416, 24.840315], [4.644949, 3.912415, 32.868123], [4.644949, 3.912415, 40.895931], [4.625512, 3.928514, 0.576879], [0.8268, 0.380694, 26.270388], [0.8268, 0.380694, 34.298196], [0.8268, 0.380695, 42.326004], [2.063074, 3.231694, 26.270388], [2.063074, 3.231694, 34.298196], [2.063074, 3.231694, 42.326004], [1.095925, 1.757387, 28.854219], [1.095925, 1.757387, 36.882027], [1.095925, 1.757387, 44.909835], [3.946925, 1.061416, 27.700461], [3.946925, 1.061416, 35.728269], [3.946925, 1.061416, 43.756077], [1.793949, 4.608388, 28.854219], [1.793949, 4.608388, 36.882027], [1.793949, 4.608388, 44.909835], [4.644949, 3.912416, 27.700461], [4.644949, 3.912416, 35.728269], [4.644949, 3.912415, 43.756077], [4.914074, 5.289108, 22.256484], [4.914074, 5.289108, 30.284292], [4.914074, 5.289108, 38.3121], [4.914074, 5.289108, 46.339908], [3.6778, 2.438108, 30.284292], [3.6778, 2.438108, 38.3121], [3.6778, 2.438108, 46.339908], [0.019437, 5.685902, 24.263436], [0.019437, 5.685902, 32.291244], [0.019437, 5.685902, 40.319052], [2.870437, 2.834902, 24.263436], [2.870437, 2.834902, 32.291244], [2.870437, 2.834902, 40.319052], [2.851, 2.851, 0.0], [0.019437, 5.685902, 28.27734], [0.019437, 5.685902, 36.305148], [0.019437, 5.685902, 44.332956], [2.870437, 2.834902, 28.27734], [2.870437, 2.834902, 36.305148], [2.870437, 2.834902, 44.332956], [2.961879, 5.356701, 26.270388], [2.961879, 5.356701, 34.298196], [2.961879, 5.3567, 42.326004], [5.629995, 2.5057, 26.270388], [5.629995, 2.5057, 34.298196], [5.629995, 2.5057, 42.326004], [2.778995, 0.313102, 22.256484], [2.778995, 0.313102, 30.284292], [2.778995, 0.313102, 38.3121], [2.778995, 0.313102, 46.339908], [0.110879, 3.164102, 30.284292], [0.110879, 3.164103, 38.3121], [0.110879, 3.164102, 46.339908]]}, "structure_after_relaxing_A": {"symbols": ["O", "O", "O", "O", "O", "O", "O", "O", "O", "O", "O", "O", "O", "O", "O", "O", "O", "O", "O", "O", "O", "O", "O", "O", "O", "O", "O", "O", "O", "O", "O", "O", "O", "Sn", "Sn", "Sn", "Sn", "Sn", "Sn", "Sn", "Sn", "Ge", "Ge", "Ge", "Ba", "Ba", "Ba", "Sr", "Sr", "Sr", "Ba", "Ba", "Sr", "Sr", "Sr", "O", "O", "O", "O", "O", "O", "O", "O", "O", "O", "O", "O", "O", "O", "O", "O", "O", "O", "O", "O", "O", "O", "O", "O", "O", "O", "O", "O", "O", "O", "O", "O", "O", "O", "O", "O", "O", "O", "O", "In", "In", "In", "In", "In", "In", "In", "In", "In", "In", "In", "In", "In", "Y", "Y", "Y", "Y", "Y", "Y", "Y", "Y", "Y", "Y", "Y", "Y", "Y"], "cell": [[5.702, 0.0, 0.0], [0.0, 5.702, 0.0], [0.019437, -0.016098, 48.34686]], "positions": [[1.161845, 1.604062, 47.858231], [1.222358, 1.636521, 7.997601], [1.257519, 1.579871, 16.048284], [4.112578, 1.255768, 8.073212], [4.161252, 1.289285, 16.253159], [1.675909, 4.56067, -0.494669], [1.603558, 4.434524, 8.113322], [1.564769, 4.373084, 16.11706], [4.493778, 4.053771, 8.188933], [4.449314, 4.068533, 16.317496], [0.170693, 0.136827, 2.010646], [0.050405, 0.098075, 10.133356], [0.198877, 0.035423, 18.236997], [2.647498, 2.810363, 2.178372], [2.794692, 2.782944, 10.222266], [2.569549, 2.83766, 18.358155], [1.456475, 1.467148, 4.204751], [1.487657, 1.469606, 12.224414], [1.434639, 1.484873, 20.517968], [4.262593, 1.499732, 4.016643], [4.298667, 1.53155, 12.15469], [4.182056, 1.372491, 19.988059], [1.400105, 4.153749, 4.125397], [1.424538, 4.152888, 12.125111], [1.719321, 4.397088, 20.591328], [4.242895, 4.196991, 3.94188], [4.235547, 4.214832, 12.055387], [4.438817, 4.048388, 19.926928], [5.628092, 5.601037, 6.059484], [5.672799, 5.586363, 14.146445], [2.97236, 2.893312, 5.966011], [2.928512, 2.901494, 14.057535], [3.309583, 2.640531, 22.036597], [-0.05935, -0.012462, -0.0657], [0.007068, 5.696146, 8.093267], [0.016783, 5.666594, 16.198239], [2.858068, 2.845146, 8.093267], [2.84306, 2.828734, 16.187081], [0.000538, 5.684763, 4.044134], [0.010602, 5.693219, 12.1399], [-0.004102, 5.688519, 20.269354], [2.828185, 2.831878, 4.056363], [2.861602, 2.842219, 12.1399], [2.982329, 2.876892, 20.233921], [2.84317, 5.647595, 2.118471], [2.868864, 5.68892, 10.178805], [2.868006, 5.638782, 18.266143], [0.036693, 2.786004, 2.238801], [0.025928, 2.827655, 10.201722], [0.015809, 2.734257, 18.207481], [2.844856, -0.006171, 6.015804], [2.85434, -0.004482, 14.100996], [5.667398, 2.853415, 6.007314], [5.697276, 2.856783, 14.078079], [5.768344, 3.0027, 22.152808], [1.323955, 1.610104, 23.610966], [1.095925, 1.757387, 31.714365], [1.103027, 1.760112, 39.739199], [4.109894, 1.157643, 24.735111], [3.946925, 1.061416, 32.868123], [3.976598, 1.083715, 40.9043], [3.891838, 0.956023, 0.079136], [2.028395, 4.732994, 23.77244], [1.793949, 4.608388, 31.714365], [1.796943, 4.608231, 39.735405], [4.723942, 3.922605, 24.733564], [4.644949, 3.912415, 32.868123], [4.640932, 3.928445, 40.885331], [4.807901, 3.846384, 0.242733], [0.881345, 0.405305, 26.272721], [0.8268, 0.380694, 34.298196], [0.87156, 0.399108, 42.319823], [2.066063, 3.265423, 26.2315], [2.063074, 3.231694, 34.298196], [2.052878, 3.246327, 42.323021], [1.10835, 1.752956, 28.853577], [1.095925, 1.757387, 36.882027], [1.143244, 1.725807, 44.988563], [3.981023, 1.117712, 27.592192], [3.946925, 1.061416, 35.728269], [3.999299, 1.086807, 43.742465], [1.734578, 4.571868, 28.904906], [1.793949, 4.608388, 36.882027], [1.812863, 4.595998, 44.959563], [4.597188, 3.978738, 27.598679], [4.644949, 3.912416, 35.728269], [4.639546, 3.948869, 43.712052], [5.082564, 5.566022, 22.190745], [4.896856, 5.295445, 30.267253], [4.914074, 5.289108, 38.3121], [5.012918, 5.317665, 46.312142], [3.680453, 2.441857, 30.257729], [3.6778, 2.438108, 38.3121], [3.650236, 2.50768, 46.282701], [0.155495, 5.660321, 24.256549], [0.019437, 5.685902, 32.291244], [0.036893, 5.689238, 40.3164], [2.882044, 2.862993, 24.232343], [2.870437, 2.834902, 32.291244], [2.868711, 2.839462, 40.317176], [2.951657, 2.877821, -0.000945], [0.018595, 5.698004, 28.251235], [0.019437, 5.685902, 36.305148], [0.0788, 5.678121, 44.306673], [2.865308, 2.860333, 28.241499], [2.870437, 2.834902, 36.305148], [2.865362, 2.844263, 44.310588], [3.019616, 5.395287, 26.120881], [2.961879, 5.356701, 34.298196], [3.01338, 5.360765, 42.328934], [5.615404, 2.512852, 26.242863], [5.629995, 2.5057, 34.298196], [5.611366, 2.50811, 42.309261], [2.805844, 0.371557, 22.183397], [2.75955, 0.316962, 30.273155], [2.778995, 0.313102, 38.3121], [2.806741, 0.351103, 46.373701], [0.128749, 3.174125, 30.280908], [0.110879, 3.164103, 38.3121], [0.116381, 3.134362, 46.406943]]}}, "run_times": ["r²SCAN relaxation of a strained layer in the DFT code, 4 runs (20 atoms): 68 to 143 s each on 16 vCPUs (Intel Xeon).", "r²SCAN bands and permittivity of a strained layer in the DFT code, 2 runs (20 atoms): 124 to 184 s each on 16 vCPUs (Intel Xeon).", "r²SCAN, HSE06, dielectric-dependent hybrid and spin–orbit levels of a strained layer in the DFT code, 2 runs (20 atoms): 156 to 161 s each on 16 vCPUs (AMD EPYC, Intel Xeon).", "r²SCAN relaxation of the superlattice (120 atoms): 361 s on 16 vCPUs (Intel Xeon)."]}